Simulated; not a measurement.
{"formula": "Ba2Au3Ga4Al", "space_group": "P-4m2", "property": "Bader charges", "method": {"name": "r²SCAN, with Bader's analysis of the density", "program": "our DFT code", "known_error": "In our tests on over 100 crystals, our DFT code's and VASP's mean charges of an element differed by 0.01 e in the median, and by about 0.3 e at most, in perchlorates, where our DFT code's match a calculation with all the electrons."}, "notes": ["Sites are numbered by element in the order of the structure's list, and are given only where an element's atoms differ by 0.05 e or more.", "A Bader charge is not an oxidation state: in a salt it's usually smaller, and in an alloy it also counts how the atoms share the space.", "Our own script averages the atoms' charges, and gives any maximum of the density on a bond between two like atoms of a non-metal or metalloid to those atoms.", "Electrons between the atoms, as in an electride, count as an atom's unless the density has a maximum there.", "The values leave out spin–orbit coupling."], "values": {"mean_charges_e": {"Ba": 1.28, "Au": -1.1, "Ga": -0.01, "Al": 0.78}, "charges_of_unlike_sites_e": {"Au1": -1.02, "Au2": -1.14, "Ga1": 0.34, "Ga2": 0.33, "Ga3": -0.35}, "mean_basin_volumes_Å3": {"Ba": 25.4, "Au": 27.5, "Ga": 19.3, "Al": 16.0}}, "structure": {"cell": {"a": 4.527, "c": 11.061}, "sites": [["Ba", "2g", 0, 0.5, 0.2529], ["Au", "1a", 0, 0, 0], ["Au", "2g", 0, 0.5, 0.6248], ["Ga", "1c", 0.5, 0.5, 0.5], ["Ga", "1d", 0, 0, 0.5], ["Ga", "2g", 0, 0.5, 0.8691], ["Al", "1b", 0.5, 0.5, 0]], "relaxed_in": "r²SCAN", "starting_structure": "a calculated one from the Alexandria database"}, "ground_state": {"method": "r²SCAN", "program": "our DFT code", "energy_above_hull_meV_per_atom": 58, "magnetic_order": "none"}, "run_times": {"this_property": ["Our DFT code, r²SCAN single point with Bader charges (10 atoms, 384 k-points): 44 s on 4 vCPUs (AMD EPYC)."]}}